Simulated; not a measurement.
{"property": "capture of carriers at a defect's level", "host": "rutile SnO₂", "formula": "SnO2", "space_group": "P4_2/mnm", "defect": "Ca on a site of Sn", "symbol": "Ca_Sn", "level": "(+1/0)", "series": ["Capture at the levels of Ca_Sn in rutile SnO₂", "Capture at the (+1/0) level of Ca_Sn in rutile SnO₂, alone and with a neighbouring defect", "Capture at the (+1/0) level of defects on a site of Sn in rutile SnO₂", "Capture at the (+1/0) level of Ca on a cation's site, in several hosts"], "method": "Every value is calculated by DFT, and not measured, in our plane-wave PAW DFT code. Each is under its method's name: the screened hybrid HSE06; DD-r²SCAN, which is r²SCAN with a share of 1/ε∞ = 0.243 of unscreened exact exchange; the middle-range hybrid HISS; or plain r²SCAN, whose gap is too narrow. The cell has 120 sites, on r²SCAN's lattice, with one mean-value k-point and smooth cutoffs centred on 510 eV (HSE06 and HISS) and 540 eV (DD-r²SCAN and r²SCAN). Each charge's start came from a search of many sites, shapes and spins in r²SCAN and HSE06, on an earlier build. HSE06 relaxed those starts. To find two states that a downhill path joins, one charge's structure is then given the other charge and relaxed. Each method relaxed both states at those spins, and followed each along the line through the minima, with closed shells kept unpolarised. Lower electronic states were searched for at both minima's structures, and not at the other points. The points take a looser SCF tolerance than the default, which moved a test's energy by under 0.2 meV. Where the carrier leaves its orbital on the defect, the difference of the two curves is extended as a straight line. Levels have Kumagai and Oba's correction (Phys. Rev. B 89, 195205), and count from that method's own band edges. The ions beyond the cell are added, as a second vibration that a point charge displaces, to the relaxation energies, Huang–Rhys factors, light, barriers and cross-sections. Cross-sections follow Alkauskas, Yan and Van de Walle (Phys. Rev. B 90, 075202), on each method's anharmonic curves. All take HSE06's electron–phonon coupling with the bands within 26 meV of the edge, uncorrected for the cell's charge, and a point charge's Sommerfeld factor at HSE06's harmonic mean mass. That analysis is by our own code. There is no spin–orbit coupling, dispersion term, vibrational entropy or narrowing of the gap by vibrations.", "lab_check": {"result": "This kind missed most of the marks that were set before it was compared with measurements. Only its levels passed. The figures are HSE06's, mostly for Si, Ge and GaN, and no gate oxide or silicon nitride was checked.", "levels": "Passed in HSE06 and DD-r²SCAN, and missed in the other two. 55 of 57 were found, and missed by 0.13 eV on average (10% of the gap), and by up to 0.67. DD-r²SCAN's missed by 0.13, HISS's by 0.18 and r²SCAN's by 0.28. Differences within a host missed by 0.14 eV, which is 90% of their mean size, though those over 0.2 eV had the right sign in 93% of pairs. The only three in oxides (Ga₂O₃ and ZnO) were all about 0.4 eV too shallow (34 to 71% of their depth). HSE06's gaps of GaN and AlN are 8% too narrow, and the other hybrids' 5 to 16% too wide. Oxides' gaps may be further off.", "relaxation_energies": "Missed. 20 were too large by 0.17 eV on average (53% of the measured mean), as an offset and not a factor, and the other hybrids' were larger still. In GaN about 0.07 eV of that comes from how the measured ones are defined. Changes within a host were good to 28%, and those over 0.1 eV had the right sign in 96% of pairs. Ten phonon energies were 37% too low, largely as they leave out the ions beyond the cell.", "light": "Missed. All 16 energies were too low, by 0.45 eV on average (17%; DD-r²SCAN's missed by 12% and HISS's by 11%) and by up to 1.3 in ZnO, though changes over 0.2 eV within a host all had the right sign. Ten widths in GaN were within 11% on average, but their order was unreliable.", "cross_sections": "Missed badly. 30 of 44 got a value. The 16 that release under three times their relaxation energy were off by a median factor of 10, and by up to 10⁵. The other 14 were off by a median factor of about 6,000, and by up to 10¹⁰ or more, nearly all too low, as were all 7 at attractive centres.", "barriers": "Missed. The cross-sections' own had a value for only 11, which missed by 0.02 eV on average, or as much as their size. Of the 16 classical barriers on the curves, 8 were under 0.1 eV, and the rest were 0.12 to 2.3 eV. So a high barrier or a small cross-section here doesn't show that the real capture is slow."}, "known_error": "A random sample, of 69 levels of 25 defects, was repeated in HSE06 in a cell about twice as large, at one k-point. In gaps over 2 eV the levels moved by 0.3% of the gap on average, the relaxation energies by 1.5% of their mean and the barriers by 5% of theirs. In narrower gaps those were 1.3%, 7% and 27%, the last mostly in a few cases. Cross-sections typically moved under twofold, but at worst by over 10⁵ (in Ge). By the later, fuller set of those repeats, about one in nine distances between the minima, and one in seven Huang–Rhys factors, moved by 10% or more. Searching 26 crossings in all coordinates changed their barriers by about 20% of their mean, and lowered 5 by over 0.1 eV. In a small cell, VASP's HSE06 repeated 172 sums of the two relaxation energies to 0.3% of their mean in the wider gaps, and to 0.5% in the narrower. In one more it ended in another electronic state, and was 55% higher. A barrier that rests on an extended curve is rough. Searching 61 defects again, with three times the random moves, found a lower state at 7 of their 183 stable charges (4%).", "definitions": "Q is the mass-weighted distance along the straight line from the higher charge's minimum (x = 0) to the lower's (x = 1). A charge's relaxation energy is its energy at the other's structure above its own minimum. Its phonon energy is from the cell's curvature along Q about that minimum, and its Huang–Rhys factor counts the phonons in its relaxation. A barrier on the curves is the least classical energy at which the two states meet, with the carrier at its band's edge. Tunnelling or a crossing off the line can make a real activation energy far lower, and a repulsive centre's field adds to it. Marcus's is (released − λ)²/4λ, for the mean relaxation energy λ, where the two are within twofold. A capture is inverted if it releases more than the final charge's relaxation energy. Light's energies are vertical ones, between the level and that band's edge. They're given where they lie in the gap and both charges keep the carrier on the defect, and don't show that it glows. A width is at half height, for a Gaussian. It takes one vibration along the line for all those in the cell, and so is narrower than they would give wherever soft and stiff ones both take part. A cross-section is for direct capture by many phonons alone, into one final structure, and is the coefficient over √(3kT/m), with the density-of-states mass. It leaves out capture through excited or hydrogen-like states, other vibrations, Auger capture and light, so a real one can be far larger. The carrier is taken to be in its band, though many oxides trap holes by themselves. A host's atom between the sites, with an empty site beside it, has sometimes just swung aside by about 1 Å, with its bonds whole. A small v is a vacancy.", "notes_with_values_in_HSE06_unless_they_name_another_method": ["Some of these results are doubtful; see the notes after them."], "band_gap_eV": {"HSE06": 2.86, "DD-r²SCAN": 3.99, "HISS": 4.05, "r²SCAN": 1.78}, "distance_between_the_minima_u½Å": {"HSE06": 2.99, "DD-r²SCAN": 3.08, "HISS": 3.18, "r²SCAN": 2.38}, "longest_move_of_an_atom_Å": {"HSE06": 0.16, "DD-r²SCAN": 0.16, "HISS": 0.17, "r²SCAN": 0.13}, "part_of_each_relaxation_energy_from_ions_beyond_the_cell_eV": 0.28, "states": [{"charge": 1, "net_spin_μB": 3, "structure_in_HSE06": "One Ca lies on a 6-fold site of Sn, with 6 O at 2.16 to 2.36 Å.", "relaxation_is_a_rough_one_from_an_extended_curve_in": "HSE06 and DD-r²SCAN", "relaxation_energy_eV": {"HSE06": 1.01, "DD-r²SCAN": 1.18, "HISS": 1.3, "r²SCAN": 0.32}, "phonon_energy_meV": {"HSE06": 26, "DD-r²SCAN": 28, "HISS": 29, "r²SCAN": 16}, "Huang_Rhys_factor": {"HSE06": 31.0, "DD-r²SCAN": 35.0, "HISS": 39.0, "r²SCAN": 6.2}}, {"charge": 0, "net_spin_μB": 2, "structure_in_HSE06": "One Ca lies on a 6-fold site of Sn, with 6 O at 2.17 to 2.38 Å.", "relaxation_energy_eV": {"HSE06": 1.17, "DD-r²SCAN": 1.33, "HISS": 1.41, "r²SCAN": 0.39}, "phonon_energy_meV": {"HSE06": 31, "DD-r²SCAN": 32, "HISS": 33, "r²SCAN": 16}, "Huang_Rhys_factor": {"HSE06": 32.0, "DD-r²SCAN": 36.0, "HISS": 38.0, "r²SCAN": 10.0}}], "electron_capture": {"reaction": "Ca_Sn(+1) + e⁻ → Ca_Sn(0)", "centre": "attractive", "energy_released_eV": {"HSE06": 2.56, "DD-r²SCAN": 3.05, "HISS": 3.13, "r²SCAN": 2.08}, "barrier_rests_on_an_extended_curve_in": "HSE06, DD-r²SCAN and HISS", "barrier_on_the_curves_eV": {"HSE06": "0.4 to 0.6, by where the extension begins", "r²SCAN": "not found, as the level stops moving"}, "Marcus's_barrier_eV": {"HSE06": 0.49, "DD-r²SCAN": 0.65, "HISS": 0.58, "r²SCAN": 2.09}, "emitted_light_eV": {"HSE06": 1.39, "DD-r²SCAN": 1.73, "HISS": 1.71, "r²SCAN": 1.69}, "its_width_at_0_K_eV": {"DD-r²SCAN": 0.54, "HISS": 0.55, "r²SCAN": 0.35}, "doubts_on_the_cross_section": "The coupling along the line is very weak, as it is where symmetry forbids it, so other vibrations, or a band just past the edge, may carry the capture. The coupling was taken at a minimum beyond the stretch over which the curves follow one orbital, so it may be another orbital's. An attractive centre often captures much faster through its hydrogen-like states.", "direct_multiphonon_cross_section_at_300_K_cm²": {"DD-r²SCAN": "under 1e-24", "HISS": "under 1e-24"}, "in_HSE06": {"coupling_eV_per_u½Å": 0.0001, "coupling_taken_at": "Ca_Sn(+1)", "Sommerfeld_factor_at_300_K": 7.0}}, "hole_capture": {"reaction": "Ca_Sn(0) + h⁺ → Ca_Sn(+1)", "centre": "neutral", "energy_released_eV": {"HSE06": 0.3, "DD-r²SCAN": 0.93, "HISS": 0.92, "r²SCAN": -0.3}, "barrier_rests_on_an_extended_curve_in": "HSE06 and DD-r²SCAN", "barrier_on_the_curves_eV": {"DD-r²SCAN": 0.01, "HISS": 0.03}, "Marcus's_barrier_eV": {"HSE06": 0.14, "DD-r²SCAN": 0.02, "HISS": 0.03, "r²SCAN": 0.3}, "absorbed_light_that_frees_the_carrier_eV": {"HSE06": 1.47, "DD-r²SCAN": 2.26, "HISS": 2.34, "r²SCAN": 0.09}, "doubts_on_the_cross_section": "The coupling was taken at a minimum beyond the stretch over which the curves follow one orbital, so it may be another orbital's. A value over 3.1e-14 cm² passes what s-wave scattering allows at 300 K, so it only shows that the capture is very fast.", "direct_multiphonon_cross_section_at_300_K_cm²": {"HSE06": 3.4e-16, "DD-r²SCAN": 4.2e-14, "HISS": 2.2e-14}, "its_range_among_the_hybrids_in_decades": 2.1, "in_HSE06": {"coupling_eV_per_u½Å": 0.06, "coupling_taken_at": "Ca_Sn(+1)", "Sommerfeld_factor_at_300_K": 1.0, "coefficient_at_300_K_cm³_per_s": 3.4e-09, "cross_section_cm²": {"150 K": 4.2e-17, "450 K": 9.1e-16}, "its_activation_energy_near_300_K_eV": 0.07}}, "agreement_between_methods": {"the_level_lies": {"in the gap's lower half": "HSE06, DD-r²SCAN and HISS", "outside the gap": "r²SCAN"}, "the_lower_barrier_on_the_curves_is": {"the hole's": "DD-r²SCAN and HISS"}, "the_electron's_capture_is": {"inverted": "HSE06, DD-r²SCAN, HISS and r²SCAN"}, "the_hole's_capture_is": {"not inverted": "HSE06, DD-r²SCAN, HISS and r²SCAN"}, "range_of_λ_among_the_hybrids_as_percent_of_its_mean": 21}, "atoms_in_HSE06": {"orbital_that_takes_the_carrier": "By Löwdin's projections at x = 0.5 and one k-point, which can make like atoms differ, it has 67% on O4 (mostly p), and 4% on the half of the atoms that is furthest from the defect.", "bonds_and_near_distances_that_change_most_Å_from_+1_to_0": ["Sn2–O4 2.132 → 1.988", "O4–Sn1 2.091 → 1.962", "O4–Ca1 2.289 → 2.172", "Sn2–O8 1.981 → 2.050", "O7–Sn1 2.001 → 2.067", "O5–Ca1 2.325 → 2.379"], "columns": "atom | place at x = 0, in Å from the defect's middle | move to x = 1, in Å | moments at x = 0 and 1, in μB | Bader charges likewise", "nearest_atoms": ["Ca1 | 0.00 0.00 0.00 | -0.06 0.06 -0.04 | 0.03 0.01 | 1.61 1.61", "O1 | -0.90 0.89 1.75 | 0.00 0.00 0.02 | 0.00 0.00 | -1.33 -1.34", "O2 | 1.65 1.43 -0.06 | 0.03 -0.02 0.02 | 0.03 0.02 | -1.32 -1.32", "O3 | -1.39 -1.68 -0.06 | 0.01 -0.02 0.02 | 0.03 0.02 | -1.32 -1.32", "O4 | -0.91 0.90 -1.90 | 0.01 -0.01 0.04 | 0.81 0.00 | -0.79 -1.34", "O5 | 1.09 -1.09 1.74 | -0.01 0.01 -0.02 | 0.84 0.85 | -0.77 -0.76", "O6 | 1.08 -1.08 -1.80 | 0.00 0.00 0.01 | 0.83 0.85 | -0.77 -0.76", "Sn1 | 0.11 -0.12 -3.41 | -0.10 0.10 0.08 | 0.02 0.01 | 2.63 2.63", "Sn2 | -2.40 2.40 -1.65 | 0.10 -0.10 -0.02 | 0.01 0.00 | 2.63 2.63", "O7 | 1.06 -1.05 -4.91 | -0.04 0.04 0.07 | 0.00 0.00 | -1.31 -1.31", "O8 | -3.80 3.81 -1.64 | 0.05 -0.06 0.00 | 0.00 0.00 | -1.32 -1.31"]}, "curves_in_HSE06": {"columns": "x | Q in u½Å | the cell's energy in eV above its own minimum, of Ca_Sn(+1) | of Ca_Sn(0). Brackets mark a point that the curve leaves out, as one charge's electrons are changing their state there or before it, and a dash one that wasn't obtained.", "points": ["-1.89 | -5.64 | 2.592 | –", "-1.37 | -4.10 | 1.393 | –", "-0.89 | -2.66 | 0.596 | –", "-0.44 | -1.31 | 0.145 | (1.255)", "0.00 | 0.00 | 0.000 | (0.887)", "0.25 | 0.75 | 0.046 | 0.540", "0.50 | 1.50 | 0.177 | 0.249", "0.75 | 2.24 | (0.340) | 0.064", "1.00 | 2.99 | (0.430) | 0.000", "1.37 | 4.11 | (0.607) | 0.153", "1.73 | 5.18 | (1.059) | 0.616", "2.08 | 6.24 | (1.842) | 1.417", "2.44 | 7.31 | (3.022) | 2.620"]}, "host_crystal": {"primitive_cell_Å": ["0.0000 0.0000 3.2007", "4.7596 0.0000 0.0000", "0.0000 4.7596 0.0000"], "supercell_matrix": [[-2, 2, -1], [2, -1, -2], [-2, -2, 1]], "nearest_image_Å": 12.4, "means_over_directions_in_r²SCAN": {"optical_permittivity": 4.12, "static_permittivity": 11.2, "mean_longitudinal_optical_phonon_meV": 79}, "masses_of_one_band_and_valley_in_HSE06": {"electron": {"density_of_states": 0.23, "harmonic_mean": 0.23}, "hole": {"density_of_states": 1.4, "harmonic_mean": 1.4}}}, "notes_on_the_results": {"notes_with_values_in_HSE06_unless_they_name_another_method": ["In the search for starts Ca_Sn(+1) had another spin within 0.1 eV, so its spin is undecided.", "At the other charge's structure Ca_Sn(+1) has a lower electronic state than the one whose values are given: by 0.07 eV in r²SCAN (net spin 1 μB).", "In r²SCAN the search's lowest Ca_Sn(0) had a net spin of 0 μB, but that method's values here are at HSE06's spin.", "In HSE06 the range of the electron's barrier includes an extension from a point at which two orbitals seem to mix, which tends to be too high.", "In HSE06 the carrier changes its orbital on the defect between the minima. The curves keep to one orbital, so barriers beyond that change are less sure.", "In r²SCAN the level lies outside the gap, so one of the two charges would give up its carrier to a band.", "In r²SCAN the level stops moving along the line before it reaches the conduction band. An excited state, which an extended curve may follow, or other motions could still take it there, so this doesn't show that electrons are captured slowly."]}, "run_times": ["HSE06 relaxation and search for lower electronic states in our DFT code, 3 runs (120 atoms): 23 to 43 s each on one H100.", "HSE06 in our DFT code: both charges' relaxations, the points of both curves, and the searches for lower electronic states (120 atoms): 192 s on one H100.", "HSE06 relaxation of the perfect supercell, and band edges in the primitive cell, in our DFT code (120 atoms): 16 s on one H200.", "HSE06 electron–phonon couplings with the band edges in our DFT code (120 atoms): 136 s on one H100.", "DD-r²SCAN in our DFT code: both charges' relaxations, the points of both curves, and the searches for lower electronic states (120 atoms): 230 s on one H100.", "DD-r²SCAN relaxation of the perfect supercell, and band edges in the primitive cell, in our DFT code (120 atoms): 12 s on one H200.", "HISS in our DFT code: both charges' relaxations, the points of both curves, and the searches for lower electronic states (120 atoms): 253 s on one H100.", "HISS relaxation of the perfect supercell, and band edges in the primitive cell, in our DFT code (120 atoms): 22 s on one H200.", "r²SCAN in our DFT code: both charges' relaxations, the points of both curves, and the searches for lower electronic states (120 atoms): 961 s on 32 vCPUs (AMD EPYC 9755).", "r²SCAN relaxation of the perfect supercell, and band edges in the primitive cell, in our DFT code (120 atoms): 14 s on 32 vCPUs (Intel Xeon)."]}